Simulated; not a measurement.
{"formula": "Fe5Ge2", "space_group": "P6_3cm", "property": "orbital make-up of the electronic states", "method": {"name": "r²SCAN, with Löwdin's projections of the states", "program": "our DFT code", "known_error": "In our tests on 61 crystals, our DFT code and VASP agreed within 0.05 eV on a centre and 1 point on a share nine times in ten, but another choice of orbitals often changes a share by 10 to 60% of itself, and typically moves a centre by 0.1 eV, or by 0.3 for an early metal's d and 0.7 for a metal's p."}, "notes": ["Our DFT code projects the states on free atoms' orbitals, made orthogonal by Löwdin's method, and our own script averages over energy, so counts and shares are approximate.", "A shell's centre is the mean energy of the middle 80% of its filled states, over all its element's atoms, and its marks are the means around their 10% and 90% points. Its count includes its share of the bonds, so a formally empty shell has one too.", "Energies are from the Fermi level, and states are counted down to −12 eV, or −17 for Ge 4s and Ge 4p. A shell may have gaps between its marks, so its centre is a mean and needn't be a level. Weight in a distant band can pull a mark far out, and the centre too.", "Densities of states are of both spins, and are converged to about 5%, except beside narrow peaks and in dips. Those at the Fermi level are averaged over about 0.1 eV, so beside a steep edge they take in its tail.", "The rest of the states lies in shells that aren't named, such as most elements' outer s, or in no orbital, as between the atoms. Most metals' empty p shells aren't projected on, so their neighbours' counts and shares take in part of that weight.", "The remaining notes are on the crystal's structure and ground state.", "r²SCAN puts the magnetic metals Cr, Fe and Co too low in energy beside many of their compounds, so one that has been made can seem unstable, most of all where that element is among its competing phases.", "r²SCAN can give a metal moments that are too large, or that the real one lacks, and can choose the wrong order."], "caution": "The crystal's structure or ground state is in some doubt; see the notes after the results.", "structure": {"cell": {"a": 6.948, "c": 12.737}, "sites": [["Fe", "2a", 0, 0, 0], ["Fe", "4b", "1/3", "2/3", 0.178], ["Fe", "6c", 0.3046, 0, 0.3834], ["Fe", "6c", 0.2937, 0, 0.1726], ["Fe", "6c", 0.3545, 0, 0.9791], ["Fe", "6c", 0.3619, 0, 0.7806], ["Ge", "2a", 0, 0, 0.2903], ["Ge", "4b", "1/3", "2/3", 0.3733], ["Ge", "6c", 0.3399, 0, 0.5817]], "relaxed_in": "r²SCAN", "starting_structure": "a guess, made by putting other elements into another crystal's structure, and relaxing or resizing it with learned potentials"}, "values": {"filled_shells": {"Fe 3d": {"electrons_per_atom": 6.8, "centre_eV": -2.83, "lower_mark_eV": -4.9, "upper_mark_eV": -0.9}, "Ge 4s": {"electrons_per_atom": 1.5, "centre_eV": -9.87, "lower_mark_eV": -11.5, "upper_mark_eV": -4.3}, "Ge 4p": {"electrons_per_atom": 3.3, "centre_eV": -4.36, "lower_mark_eV": -6.7, "upper_mark_eV": -1.3}}, "states_at_the_fermi_level_per_eV_per_atom": 0.51, "mean_states_per_eV_per_atom_in_ranges_from_the_fermi_level": {"−1.5 to 0 eV": 0.78, "−0.3 to 0 eV": 0.51, "0 to 0.3 eV": 0.51, "0 to 1.5 eV": 0.81}, "shares_at_the_fermi_level_percent": {"Fe 3d": 82, "Ge 4p": 10, "Ge 4s": 1, "the rest": 6}, "states_at_the_fermi_level_per_eV_per_atom_of_its_element": {"Fe 3d": 0.59, "Ge 4s": 0.027, "Ge 4p": 0.18}}, "ground_state": {"method": "r²SCAN", "program": "our DFT code", "energy_above_hull_meV_per_atom": 76, "magnetic_order": "ferromagnetic"}, "notes_on_the_results": {"notes": ["Within 1.5 eV of the Fermi level the density of states, per eV and atom and averaged over about 0.1 eV, is highest (1.25) at −1.45 eV. Within 1.5 eV of the Fermi level it is lowest (0.48) at +0.10 eV.", "The remaining notes are on the crystal's structure and ground state.", "The crystal's relaxation moved far from the starting structure."]}, "run_times": {"this_property": ["Our DFT code, r²SCAN single point with density of states (42 atoms, 108 k-points, 726-point k-mesh for the density of states, spin-polarised): 16 min on 16 vCPUs (Intel Xeon)."]}}